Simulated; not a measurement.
{"material": "BeO with Mg on 25% of the cation sites, stress-free", "series": ["Wurtzites with 12 Mg on cation sites, in a cell of 48 formula units, stress-free: the host changes", "BeO with n Mg on cation sites, in a cell of 48 formula units, stress-free: the number n changes"], "method": "Plane-wave PAW DFT in our DFT code, with static nuclei, in a neutral periodic cell of 48 formula units, Be36Mg12O48. Structures were searched with the learned potential PET-MAD, which also proposed the steps, and relaxed on r²SCAN+rVV10's forces at the k-point (¼, ¼, ¼). Values in r²SCAN, PBEsol and LDA are each relaxed again in that functional, on its own lattice, and HSE06's are single points on the r²SCAN+rVV10 structures. Energies, gaps and charges are taken on four k-points that include Γ, after a search for lower electronic states, which also tries spin in the main method, and in the others if the gap is narrow. A gap is between the last filled and the first empty level there, a defect's included. The smooth cutoff is centred at 570 eV, or 510 eV in HSE06. The cell's size and c/a are free, and it keeps its hexagonal shape. The cations are in one fixed quasi-random arrangement. Coordinations are Hoppe's effective ones, with their weighted bond lengths. The dopants' and vacancies' sites aren't searched again in the reversed state, so it can differ in energy. Uniform reversal is a climbing elastic band on which the columns of atoms along c are held in step. The atoms are otherwise free. A barrier is its top over the starting state. That top wasn't tested for a second unstable direction, so a lower way may lie beside it. The polarisation is half the charge that a reversal moves along c, by Berry phases. Those phases, and the images' and the reversed state's energies, are at (¼, ¼, ¼). The steepest slope is the field along c at which the band's own path would run downhill throughout. Nothing is relaxed in a field, so it only estimates the intrinsic coercive field. Real films switch by nuclei and moving walls, at lower fields. The free path holds no atoms, and its barrier depends on the cell's size. It was searched with PET-MAD, on which its way between the saddles rests. The other methods have only the saddle that is highest in the main one.", "known_errors": ["The checks against measurements give mean differences, for r²SCAN+rVV10 unless another method is named. Our marks were set beforehand. A value's is in brackets, and changes between compositions or stresses have to be within 50% of their size, with 80% going the right way.", "The polarisation, against the remanent one of AlScN, AlBN, AlYN, AlGdN, GaScN and ZnMgO films: 7% off on 15 values (mark 10%); the changes are 37% off; 6 of 6 go the right way. This met our marks.", "The steepest slope of a uniform reversal's energy against its polarisation, in stress-free cells, against alloy films' coercive fields: 4.0 times as large on 9 values (mark 50%). This missed our marks. In clamped AlScN it's 6 times. Films switch by nuclei and moving walls.", "That slope's relative changes, against those of coercive fields: the changes are 39% off; 12 of 14 go the right way. This met our marks.", "Barriers have no measured values. Other dopants weren't checked, nor the effects of vacancies.", "VASP's r²SCAN+rVV10 differs by 1% on 6 barriers (of 228 meV per formula unit on average).", "In undoped crystals, on 24 barriers (of 409 meV per formula unit on average), the differences from the RPA are 3% for r²SCAN+rVV10, 4% for r²SCAN, 8% for PBEsol, 4% for LDA and 2% for HSE06.", "The free path is searched twice, the second time harder, and the lower sound one is kept. ", "Our DFT code warns that the Berry phases' mesh is coarse, but 2×2×4 k-points changed 7 polarisations by 0.2% at most.", "Another quasi-random arrangement of the dopants changed 12 uniform barriers by 4% on average, and 19 meV per formula unit at most."], "starting_state": {"r²SCAN+rVV10": {"a_A": 2.844, "c_A": 4.504, "c_over_a": 1.584, "mean_u": 0.3846, "least_and_most_buckling_of_a_column_A": [0.24, 0.65], "volume_per_cation_site_A3": 15.77, "by_element": {"Be": {"coordination": 3.9, "bond_A": 1.665, "bader_charge_e": 1.76}, "Mg": {"coordination": 4.1, "bond_A": 1.916, "bader_charge_e": 1.73}, "O": {"coordination": 3.6, "bond_A": 1.693, "bader_charge_e": -1.75}}}, "gap_eV": {"r²SCAN+rVV10": 6.5, "HSE06": 7.56}}, "uniform_reversal": {"by the layered hexagonal structure": {"motion": "Each buckled layer flattens, and buckles the other way.", "barrier_meV_per_formula_unit": {"r²SCAN+rVV10": 237.9, "r²SCAN": 228.8, "PBEsol": 233.1, "LDA": 250.8, "HSE06": 228.8}, "polarisation_uC_per_cm2": {"r²SCAN+rVV10": 105.4, "r²SCAN": 105.1, "PBEsol": 104.9, "LDA": 107.2}, "steepest_slope_as_a_field_there_and_back_MV_per_cm": {"r²SCAN+rVV10": [38.1, 35.8], "r²SCAN": [38.0, 36.1], "PBEsol": [37.2, 35.1], "LDA": [40.4, 38.3]}, "reversed_state's_energy_meV_per_formula_unit": {"r²SCAN+rVV10": 7.2, "r²SCAN": 7.2, "PBEsol": 6.7, "LDA": 6.9}, "r²SCAN+rVV10": {"anions'_mean_travel_against_the_cations_A": 1.041, "effective_charge_of_an_anion_over_that_travel_e": -1.99, "images": {"charge_switched_uC_per_cm2": [0.0, 1.1, 6.5, 20.0, 40.8, 69.8, 103.3, 137.6, 165.3, 185.7, 199.5, 207.9, 210.7], "energy_meV_per_formula_unit": [0.0, 1.0, 13.8, 60.1, 134.4, 207.7, 238.0, 208.7, 147.0, 81.4, 33.3, 11.1, 7.2], "largest_force_left_eV_per_A": 0.05}}, "top": {"r²SCAN+rVV10": {"a_A": 2.871, "c_A": 4.69, "c_over_a": 1.634, "mean_u": 0.4977, "least_and_most_buckling_of_a_column_A": [-0.04, 0.05], "volume_per_cation_site_A3": 16.73, "by_element": {"Be": {"coordination": 3.0, "bond_A": 1.597, "bader_charge_e": 1.76}, "Mg": {"coordination": 4.1, "bond_A": 1.926, "bader_charge_e": 1.74}, "O": {"coordination": 2.6, "bond_A": 1.619, "bader_charge_e": -1.76}}}, "gap_eV": {"r²SCAN+rVV10": 5.51, "HSE06": 6.53}}}}, "lowest_free_path_found": {"search": "PET-MAD relaxed 10 paths, towards 1 reversed state. The one that was kept, by its r²SCAN+rVV10 top, began as the route by the layered hexagonal structure, taken by single columns. It has 18 high summits in PET-MAD, of which r²SCAN+rVV10 refined 1.", "barrier_meV_per_formula_unit": {"r²SCAN+rVV10": 42.9, "r²SCAN": 40.1, "PBEsol": 40.8, "LDA": 45.4, "HSE06": 37.6}, "r²SCAN+rVV10": {"barrier_eV_per_cell": 2.06, "barrier_over_the_lowest_uniform_one": 0.18, "columns_at_the_top": {"under a fifth of the way": 7, "on their way": 1, "over four fifths of the way": 16}}, "top": {"r²SCAN+rVV10": {"a_A": 2.85, "c_A": 4.559, "c_over_a": 1.6, "mean_u": 0.5479, "least_and_most_buckling_of_a_column_A": [-0.64, 0.65], "volume_per_cation_site_A3": 16.04, "by_element": {"Be": {"coordination": 3.9, "bond_A": 1.66, "bader_charge_e": 1.76}, "Mg": {"coordination": 4.1, "bond_A": 1.92, "bader_charge_e": 1.73}, "O": {"coordination": 3.5, "bond_A": 1.686, "bader_charge_e": -1.75}}}, "gap_eV": {"r²SCAN+rVV10": 5.99, "HSE06": 7.07}}}, "changes": {"from": "BeO, stress-free", "the barrier to uniform reversal by the layered hexagonal structure, in meV per formula unit": {"r²SCAN+rVV10": -64.9, "r²SCAN": -44.2, "PBEsol": -64.4, "HSE06": -57.9, "methods_agree_on_the_sign": "yes among these, but there is no value in LDA", "note": "The other case's record lists a doubt on this."}, "the barrier on the lowest free path found, in meV per formula unit": {"r²SCAN+rVV10": -19.4, "r²SCAN": -18.8, "PBEsol": -19.4, "LDA": -20.8, "HSE06": -19.0, "methods_agree_on_the_sign": "yes"}, "the polarisation that reverses by the layered hexagonal structure, in μC/cm²": {"r²SCAN+rVV10": -19.0, "r²SCAN": -18.9, "PBEsol": -18.9, "LDA": -19.3, "methods_agree_on_the_sign": "yes"}}, "r²SCAN+rVV10_structure_at_the_top_by_the_layered_hexagonal_structure": {"cell_A": [[8.612, 0.0, 0.0], [0.0, 9.944, 0.0], [0.0, 0.0, 9.38]], "fractional_positions": {"Be": "0.9931 0.0106 0.9539; 0.1480 0.2633 0.9452; 0.0032 0.1580 0.2483; 0.1670 0.4049 0.2652; 0.9902 0.9968 0.4878; 0.1540 0.2501 0.4973; 0.9820 0.1741 0.6937; 0.1454 0.4219 0.6761; 0.9964 0.4923 0.9807; 0.0077 0.6795 0.2354; 0.1557 0.9277 0.1964; 0.9917 0.5038 0.4591; 0.1550 0.7579 0.4733; 0.9888 0.6688 0.7088; 0.1521 0.9176 0.7446; 0.3233 0.1704 0.2201; 0.4930 0.3938 0.2285; 0.5152 0.2462 0.4919; 0.3267 0.4977 0.9623; 0.5019 0.7369 0.9975; 0.5001 0.9240 0.2165; 0.5071 0.7579 0.4459; 0.5159 0.9083 0.7252; 0.8455 0.2511 0.9921; 0.6710 0.1560 0.2051; 0.6739 0.0007 0.4696; 0.8272 0.2444 0.4523; 0.6854 0.1646 0.7447; 0.8422 0.4230 0.7184; 0.6671 0.5048 0.9870; 0.8342 0.7404 0.9857; 0.8444 0.9220 0.2294; 0.6772 0.4960 0.4592; 0.8354 0.7544 0.4569; 0.6884 0.6753 0.7180; 0.8371 0.9167 0.7131", "Mg": "0.1434 0.7492 0.9689; 0.3369 0.0068 0.9659; 0.5047 0.2591 0.9655; 0.3311 0.9965 0.4732; 0.3249 0.1687 0.7205; 0.5172 0.4235 0.7219; 0.3181 0.6556 0.2213; 0.3394 0.4951 0.4770; 0.3342 0.6798 0.7209; 0.6810 0.9852 0.9740; 0.8438 0.4126 0.2219; 0.6693 0.6662 0.2270", "O": "0.0017 0.0041 0.2242; 0.1618 0.2440 0.2422; 0.9930 0.1611 0.4754; 0.1383 0.4078 0.4699; 0.9928 0.0095 0.7157; 0.1324 0.2629 0.6987; 0.9973 0.1737 0.9643; 0.1617 0.4223 0.9700; 0.0326 0.5178 0.2364; 0.1482 0.7713 0.1952; 0.0010 0.6683 0.4668; 0.1379 0.9099 0.4821; 0.9952 0.5071 0.7004; 0.1356 0.7579 0.7431; 0.9670 0.6414 0.9741; 0.1458 0.9366 0.9552; 0.3284 0.0080 0.2160; 0.4945 0.2361 0.2032; 0.3369 0.1911 0.4975; 0.5360 0.4038 0.4963; 0.3369 0.9708 0.7211; 0.5286 0.2342 0.7446; 0.3043 0.1897 0.9413; 0.4993 0.4456 0.9472; 0.3366 0.4657 0.2565; 0.4901 0.7711 0.2288; 0.3281 0.6938 0.4647; 0.5271 0.9132 0.4650; 0.3099 0.4903 0.6904; 0.5347 0.7534 0.7118; 0.3420 0.6544 0.9789; 0.4980 0.8878 0.9731; 0.6699 0.9946 0.2040; 0.8359 0.2230 0.2346; 0.6660 0.1601 0.4629; 0.8349 0.4159 0.4442; 0.6768 0.9990 0.7377; 0.8288 0.2596 0.7071; 0.6949 0.1722 0.9825; 0.8351 0.4115 0.9951; 0.6378 0.4787 0.2125; 0.8550 0.7641 0.2404; 0.6686 0.6602 0.4461; 0.8305 0.9200 0.4703; 0.7038 0.5208 0.7313; 0.8387 0.7582 0.6991; 0.6691 0.6666 0.9995; 0.8658 0.8939 0.9696"}}, "run_times": ["one route's r²SCAN+rVV10 relaxations and elastic bands in our DFT code, with starts and steps from PET-MAD (96 atoms): 614 s on 8 vCPUs (AMD EPYC 9755).", "a search for paths with PET-MAD, and its r²SCAN+rVV10 saddles in our DFT code, 2 runs (96 atoms): 2,713 to 7,676 s each on 16 vCPUs (AMD EPYC 9755).", "r²SCAN+rVV10 single points in our DFT code, with a search for lower electronic states and Bader charges (96 atoms): 390 s on 8 vCPUs (AMD EPYC 9755).", "the phases, bands and saddle relaxed again in r²SCAN, in our DFT code, with steps from PET-MAD (96 atoms): 531 s on 8 vCPUs (AMD EPYC 9755).", "r²SCAN single points in our DFT code, with a search for lower electronic states (96 atoms): 74 s on 8 vCPUs (AMD EPYC 9755).", "the phases, bands and saddle relaxed again in PBEsol, in our DFT code, with steps from PET-MAD (96 atoms): 451 s on 8 vCPUs (AMD EPYC 9755).", "PBEsol single points in our DFT code, with a search for lower electronic states (96 atoms): 42 s on 8 vCPUs (AMD EPYC 9755).", "the phases, bands and saddle relaxed again in LDA, in our DFT code, with steps from PET-MAD (96 atoms): 369 s on 8 vCPUs (AMD EPYC 9755).", "LDA single points in our DFT code, with a search for lower electronic states (96 atoms): 56 s on 8 vCPUs (AMD EPYC 9755).", "HSE06 single points in our DFT code, with a search for lower electronic states (96 atoms): 24 s on one H100.", "r²SCAN+rVV10 single points in our DFT code, with a search for lower electronic states and Berry phases (96 atoms): 129 s on 8 vCPUs (AMD EPYC 9755).", "r²SCAN single points in our DFT code, with a search for lower electronic states and Berry phases (96 atoms): 120 s on 8 vCPUs (AMD EPYC 9755).", "PBEsol single points in our DFT code, with a search for lower electronic states and Berry phases (96 atoms): 61 s on 8 vCPUs (AMD EPYC 9755).", "LDA single points in our DFT code, with a search for lower electronic states and Berry phases (96 atoms): 63 s on 8 vCPUs (AMD EPYC 9755)."]}